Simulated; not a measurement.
{"material": "amorphous Al₀.₈Ca₀.₂O₁.₄ on GaP", "family": "amorphous insulators on silicon, germanium and other cubic channels", "design": {"channel": "GaP", "host": "Al", "guest": "Ca", "share": 0.2, "nitrogen": 0}, "what": "one cell of amorphous Al₀.₈Ca₀.₂O₁.₄", "formula": "Al40Ca10O70", "method": "Quenched from the melt with the learned potential PET-MAD, which also gave the vibrations, and relaxed with its cell in r²SCAN (our DFT code). The gap with vibrations is from one snapshot, so its difference from the gap at rest is noisy. A gap is at Γ. It passes over one filled level for every 20 anions, and up to as many empty ones that are spread over fewer than ten atoms. Our DFT code is version 0.2.0, and VASP is version 6.6.1, in our patched build r10. PET-MAD gives forces in two ways, as the gradient of its energy and by a quicker direct prediction, which needn't agree with it. This cell was quenched with the gradient, and the glasses in the method's own check against measurements with the direct forces. The optical permittivity is from r²SCAN in VASP.", "check_against_measurements": {"summary": "This method failed its check, against internal photoemission from one group on 12 channels and photoemission from seven groups on silicon. Between channels, a change in the insulator's conduction edge over the channel's valence edge was 0.68 eV off (root mean square), where 0.5 was allowed and predicting no change gives 0.70. A change of insulator was 0.69 eV off for electrons, against 0.64, and 0.87 for holes, against 0.92. Without silica, both were about twice as far off as predicting no change. Against internal photoemission, the conduction edges of insulators other than silica lay 0.5 eV too low on silicon, on average, and 0.5 eV too high on germanium. Barriers for holes were 0.7 eV too high on average, and Al₂O₃'s and HfO₂'s on silicon 0.9 to 2.3 eV too high. Nine of the alloy channels weren't compared, SiGe among them. The channel's gap, which the barrier for electrons subtracts, is unchecked, as are the density, the permittivity and the bonds.", "properties": {}}, "caveats": ["By our own rule, a cell is partly crystallised if its cations' strongest Bragg peak is over half a perfect crystal's. Glassy ones have 0.15 to 0.4 of it, and some lie between.", "The hybrid's gaps of these glasses can miss those of real films by about 2 eV either way. Silica's is 9.9 eV against a measured 8.9 (Afanas'ev and Stesmans, 2000)."], "quench_ps": 13.8, "partly_crystallised": false, "density_g_cm3": 2.736, "optical_permittivity_zz": 2.592, "gap_ev": {"r2scan": 4.089, "hse06": 5.153, "dielectric_dependent_pbe0": 7.223, "dielectric_dependent_pbe0_with_vibrations": 6.928}, "cations": {"Al": {"anions_around": 4.15, "median_bond_angstrom": 1.778}, "Ca": {"anions_around": 5.3, "median_bond_angstrom": 2.358}}, "largest_force_left_ev_angstrom": 0.043, "structure_from_learned_potential": {"lattice_angstrom": [[11.659, 0.0, 0.0], [0.0, 11.659, 0.0], [0.0, 0.0, 11.659]], "sites_fractional": [["O", 0.891, 0.4966, 0.4806], ["O", 0.3935, 0.0865, 0.413], ["O", 0.9207, 0.9016, 0.6893], ["O", 0.3907, 0.4961, 0.6275], ["O", 0.1419, 0.0465, 0.0789], ["O", 0.7646, 0.281, 0.0793], ["O", 0.5391, 0.6317, 0.5117], ["Al", 0.3379, 0.3773, 0.5356], ["Ca", 0.7064, 0.1089, 0.135], ["Ca", 0.6486, 0.3948, 0.9777], ["O", 0.7234, 0.6068, 0.6549], ["O", 0.5003, 0.7663, 0.9468], ["O", 0.4673, 0.2874, 0.5228], ["O", 0.5024, 0.1228, 0.6619], ["Al", 0.7684, 0.9035, 0.7043], ["O", 0.7974, 0.2687, 0.6334], ["Al", 0.4908, 0.1344, 0.5133], ["Al", 0.3798, 0.0029, 0.9133], ["Ca", 0.1979, 0.0811, 0.4259], ["Ca", 0.9896, 0.75, 0.8434], ["O", 0.1854, 0.2377, 0.9158], ["Al", 0.4294, 0.6674, 0.863], ["Al", 0.4345, 0.228, 0.1035], ["Al", 0.6171, 0.8647, 0.1962], ["Al", 0.8558, 0.5227, 0.8852], ["Ca", 0.5897, 0.3018, 0.3528], ["Al", 0.2477, 0.1962, 0.7783], ["O", 0.1286, 0.6518, 0.9512], ["O", 0.3157, 0.7314, 0.537], ["Al", 0.8716, 0.9436, 0.2965], ["Al", 0.4004, 0.5345, 0.3251], ["Al", 0.9627, 0.8645, 0.5432], ["O", 0.2825, 0.257, 0.1466], ["O", 0.7668, 0.3324, 0.419], ["Ca", 0.8288, 0.6894, 0.1438], ["Ca", 0.1126, 0.5397, 0.4235], ["Al", 0.8995, 0.3308, 0.1013], ["O", 0.0199, 0.241, 0.0697], ["O", 0.8913, 0.0533, 0.1914], ["O", 0.5443, 0.1981, 0.196], ["Al", 0.6446, 0.9367, 0.4449], ["O", 0.0195, 0.6131, 0.1865], ["Al", 0.0346, 0.2825, 0.3268], ["O", 0.9136, 0.6375, 0.977], ["O", 0.0046, 0.3769, 0.6376], ["Al", 0.4311, 0.4815, 0.067], ["O", 0.3765, 0.1163, 0.0152], ["O", 0.2906, 0.0541, 0.8042], ["O", 0.1526, 0.5639, 0.6181], ["Al", 0.0918, 0.2674, 0.586], ["Al", 0.4926, 0.2833, 0.6919], ["O", 0.1632, 0.8114, 0.1418], ["Al", 0.2056, 0.8105, 0.4594], ["Al", 0.2934, 0.6132, 0.6345], ["O", 0.1163, 0.8952, 0.5501], ["O", 0.7215, 0.8961, 0.563], ["O", 0.9129, 0.9674, 0.44], ["O", 0.6678, 0.9125, 0.0605], ["Al", 0.8763, 0.3473, 0.5345], ["O", 0.5295, 0.6315, 0.7586], ["O", 0.1365, 0.4482, 0.8352], ["Al", 0.0607, 0.4924, 0.7111], ["Al", 0.2324, 0.1602, 0.0387], ["O", 0.717, 0.5821, 0.9029], ["O", 0.7981, 0.3895, 0.8414], ["O", 0.7027, 0.8136, 0.8132], ["O", 0.0732, 0.901, 0.9042], ["Al", 0.6194, 0.5733, 0.2263], ["Al", 0.0251, 0.1093, 0.1533], ["O", 0.6053, 0.2408, 0.8077], ["O", 0.7637, 0.5312, 0.243], ["O", 0.1246, 0.1658, 0.6889], ["O", 0.5071, 0.872, 0.4389], ["O", 0.2727, 0.9079, 0.368], ["Al", 0.5966, 0.0913, 0.7757], ["O", 0.9344, 0.5724, 0.7435], ["O", 0.9335, 0.8213, 0.241], ["Al", 0.0906, 0.3509, 0.9596], ["O", 0.3418, 0.4868, 0.1904], ["Al", 0.6749, 0.6617, 0.7877], ["O", 0.5407, 0.4827, 0.3179], ["O", 0.297, 0.6544, 0.782], ["Al", 0.6068, 0.8688, 0.9297], ["O", 0.1349, 0.3884, 0.3013], ["O", 0.4762, 0.9167, 0.2149], ["O", 0.5302, 0.9925, 0.8726], ["Ca", 0.8022, 0.0984, 0.5514], ["O", 0.625, 0.0896, 0.4589], ["Al", 0.04, 0.5712, 0.0449], ["O", 0.4601, 0.3457, 0.0159], ["O", 0.6416, 0.7213, 0.2147], ["Al", 0.5446, 0.5444, 0.6302], ["O", 0.9859, 0.2502, 0.4709], ["Al", 0.861, 0.6061, 0.5958], ["O", 0.0851, 0.1496, 0.2848], ["O", 0.2191, 0.2845, 0.5145], ["O", 0.1585, 0.4483, 0.0569], ["O", 0.1268, 0.7207, 0.3715], ["O", 0.3093, 0.4787, 0.4258], ["O", 0.5647, 0.5361, 0.0923], ["O", 0.3644, 0.5667, 0.9613], ["Al", 0.1629, 0.901, 0.0214], ["Al", 0.4124, 0.9528, 0.3458], ["Al", 0.8283, 0.443, 0.3395], ["Al", 0.45, 0.7294, 0.453], ["O", 0.5933, 0.4047, 0.6766], ["Al", 0.2277, 0.5632, 0.8913], ["O", 0.9551, 0.4334, 0.9935], ["O", 0.7121, 0.9327, 0.3027], ["Ca", 0.1129, 0.9783, 0.7384], ["O", 0.3476, 0.2927, 0.725], ["O", 0.3088, 0.8927, 0.9828], ["Ca", 0.3601, 0.7741, 0.1346], ["Al", 0.7147, 0.3298, 0.7385], ["Al", 0.223, 0.3932, 0.1837], ["O", 0.4034, 0.6845, 0.3155], ["O", 0.9311, 0.7205, 0.54], ["Al", 0.0664, 0.7485, 0.2367], ["O", 0.7307, 0.0429, 0.7409], ["O", 0.9214, 0.356, 0.2521]]}, "structure_after_r2scan": {"lattice_angstrom": [[11.816, -0.014, 0.093], [-0.014, 11.795, 0.198], [0.093, 0.198, 11.328]], "sites_fractional": [["O", 0.8911, 0.4991, 0.4785], ["O", 0.3941, 0.0843, 0.4122], ["O", 0.9195, 0.9004, 0.6893], ["O", 0.3908, 0.494, 0.6329], ["O", 0.1413, 0.0489, 0.0775], ["O", 0.7625, 0.2828, 0.0875], ["O", 0.5385, 0.6367, 0.5185], ["Al", 0.3357, 0.3693, 0.5468], ["Ca", 0.7053, 0.1061, 0.1276], ["Ca", 0.6502, 0.405, 0.9896], ["O", 0.7302, 0.609, 0.6587], ["O", 0.4916, 0.7668, 0.9464], ["O", 0.4683, 0.2876, 0.5162], ["O", 0.507, 0.1241, 0.6607], ["Al", 0.7688, 0.904, 0.7056], ["O", 0.8005, 0.2684, 0.6415], ["Al", 0.4911, 0.1366, 0.5079], ["Al", 0.3802, 0.0069, 0.9122], ["Ca", 0.2025, 0.0836, 0.4162], ["Ca", 0.0001, 0.7477, 0.8385], ["O", 0.1936, 0.2435, 0.9197], ["Al", 0.4284, 0.6652, 0.8634], ["Al", 0.4366, 0.2271, 0.1043], ["Al", 0.6166, 0.8626, 0.1958], ["Al", 0.8582, 0.5251, 0.886], ["Ca", 0.6004, 0.3036, 0.3462], ["Al", 0.2466, 0.1994, 0.7776], ["O", 0.1314, 0.6469, 0.951], ["O", 0.3166, 0.7332, 0.5326], ["Al", 0.868, 0.9393, 0.2916], ["Al", 0.3985, 0.5306, 0.3323], ["Al", 0.9646, 0.8658, 0.5409], ["O", 0.2855, 0.252, 0.1537], ["O", 0.7722, 0.3339, 0.4205], ["Ca", 0.8218, 0.6909, 0.1344], ["Ca", 0.1115, 0.5402, 0.4173], ["Al", 0.8974, 0.33, 0.0976], ["O", 0.0133, 0.2401, 0.0609], ["O", 0.8895, 0.0495, 0.1821], ["O", 0.5466, 0.1942, 0.195], ["Al", 0.6426, 0.9411, 0.4438], ["O", 0.0188, 0.6088, 0.1945], ["Al", 0.0299, 0.2812, 0.326], ["O", 0.9198, 0.6371, 0.9764], ["O", 0.0091, 0.3801, 0.6337], ["Al", 0.4298, 0.4819, 0.0713], ["O", 0.3795, 0.1191, 0.0144], ["O", 0.2911, 0.0596, 0.8019], ["O", 0.1536, 0.5682, 0.6151], ["Al", 0.0905, 0.2662, 0.5864], ["Al", 0.4967, 0.28, 0.6883], ["O", 0.1562, 0.8113, 0.142], ["Al", 0.2064, 0.812, 0.4559], ["Al", 0.2948, 0.6099, 0.6281], ["O", 0.1169, 0.897, 0.5465], ["O", 0.7205, 0.9018, 0.5626], ["O", 0.9132, 0.9678, 0.4346], ["O", 0.6693, 0.9063, 0.0549], ["Al", 0.8783, 0.3493, 0.5383], ["O", 0.5346, 0.6186, 0.7693], ["O", 0.1412, 0.4479, 0.8332], ["Al", 0.0627, 0.4927, 0.709], ["Al", 0.2373, 0.1597, 0.0426], ["O", 0.7242, 0.5886, 0.9153], ["O", 0.7897, 0.3972, 0.8449], ["O", 0.6953, 0.8111, 0.8115], ["O", 0.0738, 0.8992, 0.9026], ["Al", 0.615, 0.576, 0.2316], ["Al", 0.0212, 0.1093, 0.1478], ["O", 0.605, 0.2365, 0.81], ["O", 0.7575, 0.5282, 0.2371], ["O", 0.118, 0.1717, 0.7015], ["O", 0.5077, 0.8734, 0.438], ["O", 0.2762, 0.9088, 0.3592], ["Al", 0.6001, 0.0903, 0.7758], ["O", 0.9382, 0.5698, 0.7426], ["O", 0.9258, 0.816, 0.2384], ["Al", 0.0931, 0.3505, 0.9604], ["O", 0.3406, 0.4794, 0.1978], ["Al", 0.6763, 0.6595, 0.7914], ["O", 0.538, 0.4816, 0.3269], ["O", 0.301, 0.6544, 0.7775], ["Al", 0.6006, 0.8651, 0.9272], ["O", 0.1343, 0.3821, 0.3084], ["O", 0.4784, 0.9169, 0.2094], ["O", 0.5278, 0.9912, 0.8724], ["Ca", 0.803, 0.1035, 0.5463], ["O", 0.6246, 0.0927, 0.4525], ["Al", 0.0406, 0.5679, 0.0487], ["O", 0.4627, 0.3499, 0.0198], ["O", 0.6421, 0.7214, 0.2222], ["Al", 0.5392, 0.5403, 0.6349], ["O", 0.9828, 0.2479, 0.475], ["Al", 0.8638, 0.6079, 0.5947], ["O", 0.0772, 0.1509, 0.2815], ["O", 0.2203, 0.2748, 0.5158], ["O", 0.1559, 0.4429, 0.0626], ["O", 0.1259, 0.7234, 0.3725], ["O", 0.3034, 0.4784, 0.4367], ["O", 0.5581, 0.5422, 0.0963], ["O", 0.361, 0.564, 0.9636], ["Al", 0.1609, 0.9054, 0.0214], ["Al", 0.415, 0.9553, 0.3426], ["Al", 0.8311, 0.4465, 0.3361], ["Al", 0.4521, 0.7308, 0.4507], ["O", 0.5942, 0.4018, 0.6725], ["Al", 0.2295, 0.5616, 0.8896], ["O", 0.9566, 0.4345, 0.99], ["O", 0.7106, 0.9335, 0.2987], ["Ca", 0.1138, 0.9833, 0.7358], ["O", 0.3485, 0.2914, 0.7126], ["O", 0.3058, 0.9002, 0.9861], ["Ca", 0.353, 0.7798, 0.1391], ["Al", 0.7129, 0.3304, 0.7428], ["Al", 0.2247, 0.3865, 0.1893], ["O", 0.4066, 0.6794, 0.3138], ["O", 0.9335, 0.7235, 0.5387], ["Al", 0.0581, 0.7464, 0.2376], ["O", 0.7325, 0.0412, 0.7436], ["O", 0.9239, 0.3605, 0.2484]]}, "run_times": ["r²SCAN and HSE06 on the channel's crystal in our DFT code (8 atoms): 15 s on 16 vCPUs (AMD EPYC).", "melt and quench of the insulator on the channel with PET-MAD, 10 runs (244 atoms): 553 to 1,349 s each on 16 vCPUs (AMD EPYC, Intel Xeon).", "r²SCAN relaxation of the stack in our DFT code, 10 runs (244 atoms): 131 to 268 s each on 16 vCPUs (AMD EPYC, Intel Xeon).", "melt, quench and vibrations of the glass with PET-MAD, on its energy's gradient, 6 runs (120 atoms): 3,834 to 4,713 s each on 4 vCPUs (AMD EPYC, Intel Xeon).", "r²SCAN relaxation of the glass in our DFT code, 6 runs (120 atoms): 92 to 249 s each on 16 vCPUs (AMD EPYC, Intel Xeon).", "levels of the glass in our DFT code, once with HSE06 and twice with dielectric-dependent PBE0, 6 runs (120 atoms): 157 to 395 s each on 16 vCPUs (AMD EPYC, Intel Xeon)."]}